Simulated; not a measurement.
{"formula": "NiRhIrPt", "space_group": "P4mm", "property": "altermagnetism and spin splitting", "method": {"name": "r²SCAN", "program": "dft", "known_error": "Its classing of a given order agreed with a second analysis for all 137 antiferromagnets in our tests, so it is as sure as the calculated order and structure."}, "notes": ["In the calculated order, spins are opposed in all of the Ni–Ni pairs at 2.70 Å and in none at 3.82 Å. The real crystal's pattern can be another.", "The values leave out spin–orbit coupling.", "The remaining notes are on the crystal's structure and ground state.", "r²SCAN can give a metal moments that are too large, or that the real one lacks, and can choose the wrong order."], "caution": "The crystal's structure or ground state is in some doubt; see the notes after the results.", "values": {"is_altermagnet": false, "largest_spin_moment_within_a_sphere_μB": 0.67}, "structure": {"cell": {"a": 2.703, "c": 7.383}, "sites": [["Ni", "1a", 0, 0, 0], ["Rh", "1a", 0, 0, 0.4841], ["Ir", "1b", 0.5, 0.5, 0.2329], ["Pt", "1b", 0.5, 0.5, 0.7564]], "relaxed_in": "r²SCAN", "starting_structure": "a calculated one from the Alexandria database"}, "ground_state": {"method": "r²SCAN", "program": "dft", "energy_above_hull_meV_per_atom": 35, "magnetic_order": "antiferromagnetic", "kind_of_order_is_decided_in_this_method": false}, "notes_on_the_results": {"notes": ["It isn't an altermagnet, since a translation takes one spin's atoms to the other's, which makes the two spins' bands the same at every k-point. None of the orders that were searched is one.", "The remaining notes are on the crystal's structure and ground state.", "The magnetic order is undecided, since the lowest states are too close to rank with confidence."]}}